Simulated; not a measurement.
{"material": "amorphous Si₂Ta₂O₉ on 4H-SiC", "family": "amorphous insulators on GaN and silicon carbide", "design": {"channel": "4H-SiC", "host": "Ta", "guest": "Si", "share": 0.5, "nitrogen": 0}, "what": "one cell of amorphous Si₂Ta₂O₉", "formula": "Ta16O72Si16", "method": "Quenched from the melt with the learned potential PET-MAD, which also gave the vibrations, and relaxed with its cell in r²SCAN (our DFT code). The gap with vibrations is from one snapshot, so its difference from the gap at rest is noisy. A gap is at Γ. It passes over one filled level for every 20 anions, and up to as many empty ones that are spread over fewer than ten atoms. The optical permittivity is from r²SCAN in VASP.", "check_against_measurements": {"summary": "Barriers for holes were compared with 18 photoemission values from three groups, mostly of simple oxides on GaN. A change of insulator within one group's values was 0.63 eV off, against 1.03 eV for predicting no change, but among the metal oxides alone it was hardly better than predicting no change. Barriers for electrons failed the same check (1.6 eV off, no better than no change), and oxynitrides, the interface's own dipole and the other properties are unchecked.", "properties": {"barrier for holes": {"bar": "missed, with an error in a change of 0.63 eV, where 0.5 was allowed and predicting no change gives 1.03", "least_change_taken_as_resolved": "0.65 eV"}}, "failed": {"barrier for electrons": "an error in a change of 1.63 eV, against a bar of 0.50 and 1.60 for predicting no change"}}, "known_limit": "Against 12 measured cases on GaN and SiC, ten of this method's conduction edges were within about 0.8 eV, as often high as low. MgO's was about 3 eV too low, and that of an oxide of Al and Ti 1.5 eV too high. So a change in the barrier for electrons between insulators was no better than predicting none.", "caveats": ["By our own rule, a cell is partly crystallised if its cations' strongest Bragg peak is over half a perfect crystal's. Glassy ones have 0.15 to 0.4 of it, and some lie between.", "The hybrid's gaps of these glasses can miss those of real films by about 2 eV either way. Silica's is 9.9 eV against a measured 8.9 (Afanas'ev and Stesmans, 2000), and MgO's barriers on GaN are 2.3 eV for holes and 0.1 for electrons, against a measured 1.2 and 2.8 (Supardan and colleagues, 2019)."], "quench_ps": 13.8, "partly_crystallised": false, "density_g_cm3": 4.654, "optical_permittivity_zz": 2.95, "gap_ev": {"r2scan": 4.39, "hse06": 5.497, "dielectric_dependent_pbe0": 7.126, "dielectric_dependent_pbe0_with_vibrations": 6.764}, "cations": {"Si": {"anions_around": 4.0, "median_bond_angstrom": 1.624}, "Ta": {"anions_around": 5.5, "median_bond_angstrom": 1.935}}, "largest_force_left_ev_angstrom": 0.045, "structure_from_learned_potential": {"lattice_angstrom": [[11.727, 0.0, 0.0], [0.0, 11.727, 0.0], [0.0, 0.0, 11.727]], "sites_fractional": [["O", 0.1274, 0.7604, 0.0421], ["Si", 0.8528, 0.1553, 0.3335], ["Ta", 0.35, 0.4772, 0.7973], ["Si", 0.9531, 0.4456, 0.0102], ["O", 0.9745, 0.8276, 0.9005], ["O", 0.891, 0.394, 0.5431], ["O", 0.1639, 0.1061, 0.4597], ["Si", 0.8176, 0.0073, 0.135], ["Si", 0.131, 0.0878, 0.7399], ["O", 0.2226, 0.3611, 0.1192], ["O", 0.2455, 0.5401, 0.6895], ["O", 0.6367, 0.4257, 0.4932], ["Si", 0.8082, 0.0754, 0.8753], ["Ta", 0.2287, 0.2646, 0.9925], ["O", 0.5067, 0.7898, 0.9344], ["O", 0.6938, 0.8761, 0.3345], ["O", 0.8871, 0.7748, 0.3594], ["O", 0.4798, 0.9987, 0.9832], ["Ta", 0.1393, 0.6556, 0.6437], ["O", 0.0225, 0.3345, 0.9595], ["Ta", 0.5643, 0.9377, 0.8559], ["Si", 0.7857, 0.7982, 0.2662], ["O", 0.4577, 0.6285, 0.7708], ["O", 0.3622, 0.4761, 0.313], ["O", 0.2519, 0.7153, 0.5463], ["O", 0.8714, 0.9922, 0.7871], ["O", 0.9964, 0.6625, 0.2066], ["O", 0.8412, 0.0432, 0.007], ["O", 0.9914, 0.9442, 0.4931], ["Si", 0.7782, 0.5431, 0.835], ["O", 0.8355, 0.8709, 0.1592], ["O", 0.8581, 0.6263, 0.506], ["Ta", 0.5197, 0.6343, 0.947], ["O", 0.5606, 0.6114, 0.1035], ["O", 0.8453, 0.4662, 0.9287], ["O", 0.261, 0.1162, 0.7008], ["O", 0.2018, 0.5901, 0.1579], ["Si", 0.3636, 0.031, 0.6564], ["O", 0.3043, 0.9063, 0.6362], ["O", 0.3331, 0.1845, 0.3399], ["O", 0.2992, 0.8956, 0.4082], ["O", 0.0383, 0.1054, 0.6389], ["Ta", 0.8488, 0.8264, 0.7967], ["O", 0.4475, 0.57, 0.5441], ["O", 0.4599, 0.7891, 0.5232], ["O", 0.8412, 0.66, 0.8072], ["Si", 0.0354, 0.0758, 0.5037], ["O", 0.7662, 0.4695, 0.7179], ["O", 0.3926, 0.5375, 0.9507], ["Si", 0.3276, 0.8273, 0.5244], ["O", 0.5682, 0.8289, 0.7243], ["O", 0.9183, 0.4084, 0.1375], ["Ta", 0.481, 0.4649, 0.4423], ["O", 0.2527, 0.3608, 0.8654], ["O", 0.8056, 0.8343, 0.6312], ["O", 0.343, 0.0027, 0.1993], ["O", 0.7045, 0.457, 0.1886], ["O", 0.739, 0.0934, 0.384], ["O", 0.4612, 0.0188, 0.7527], ["Si", 0.0882, 0.647, 0.103], ["O", 0.1242, 0.9641, 0.7952], ["O", 0.1824, 0.1156, 0.037], ["O", 0.0961, 0.1818, 0.8373], ["O", 0.6531, 0.5694, 0.8869], ["O", 0.1063, 0.5263, 0.3511], ["Ta", 0.2221, 0.4602, 0.2505], ["Ta", 0.9246, 0.8012, 0.5323], ["Ta", 0.9743, 0.6137, 0.3608], ["Ta", 0.2357, 0.2603, 0.4566], ["O", 0.0406, 0.5289, 0.6234], ["O", 0.1785, 0.7219, 0.7947], ["Si", 0.0126, 0.3941, 0.6116], ["O", 0.7181, 0.8527, 0.8801], ["O", 0.6634, 0.6315, 0.604], ["Si", 0.6601, 0.0078, 0.3094], ["O", 0.8622, 0.203, 0.8576], ["Si", 0.8237, 0.4071, 0.2376], ["O", 0.4528, 0.393, 0.7327], ["O", 0.3984, 0.0727, 0.5285], ["O", 0.8643, 0.4946, 0.3362], ["Si", 0.9837, 0.2642, 0.8435], ["O", 0.1211, 0.3249, 0.559], ["O", 0.0348, 0.5555, 0.0128], ["Ta", 0.528, 0.7002, 0.6431], ["O", 0.3711, 0.3465, 0.4904], ["O", 0.817, 0.2815, 0.2915], ["O", 0.5617, 0.5568, 0.3274], ["O", 0.1668, 0.3262, 0.3348], ["O", 0.8965, 0.0809, 0.2239], ["O", 0.671, 0.0648, 0.8578], ["Ta", 0.3739, 0.0353, 0.3635], ["O", 0.5291, 0.0246, 0.3389], ["O", 0.372, 0.2006, 0.0054], ["O", 0.948, 0.1568, 0.4328], ["Ta", 0.7649, 0.5008, 0.5607], ["Ta", 0.1356, 0.8359, 0.8954], ["Si", 0.6357, 0.5766, 0.214], ["O", 0.9839, 0.3484, 0.7378], ["O", 0.2649, 0.9149, 0.9651], ["O", 0.6859, 0.0334, 0.1751], ["O", 0.0073, 0.7685, 0.67], ["O", 0.0541, 0.7006, 0.4777], ["O", 0.7299, 0.6785, 0.2299], ["Ta", 0.3336, 0.0355, 0.0445]]}, "structure_after_r2scan": {"lattice_angstrom": [[11.605, -0.136, 0.054], [-0.136, 11.847, -0.002], [0.054, -0.002, 11.67]], "sites_fractional": [["O", 0.1314, 0.7573, 0.0391], ["Si", 0.8519, 0.1583, 0.3345], ["Ta", 0.3491, 0.4792, 0.7957], ["Si", 0.9506, 0.4446, 0.01], ["O", 0.9712, 0.8245, 0.9036], ["O", 0.8882, 0.3931, 0.5432], ["O", 0.1649, 0.1077, 0.4598], ["Si", 0.825, 0.0086, 0.1357], ["Si", 0.1299, 0.0873, 0.7412], ["O", 0.2218, 0.3595, 0.1138], ["O", 0.2439, 0.5405, 0.6892], ["O", 0.6344, 0.4274, 0.4922], ["Si", 0.8116, 0.0703, 0.8757], ["Ta", 0.222, 0.2627, 0.9876], ["O", 0.5002, 0.79, 0.9378], ["O", 0.6967, 0.8736, 0.3334], ["O", 0.8911, 0.7736, 0.3598], ["O", 0.4766, 0.999, 0.9879], ["Ta", 0.1408, 0.6555, 0.6429], ["O", 0.018, 0.3333, 0.9599], ["Ta", 0.5607, 0.9353, 0.8609], ["Si", 0.7917, 0.7993, 0.2656], ["O", 0.4557, 0.6316, 0.7706], ["O", 0.3648, 0.4752, 0.3079], ["O", 0.2571, 0.7139, 0.5458], ["O", 0.8716, 0.987, 0.786], ["O", 0.9999, 0.6608, 0.2054], ["O", 0.8509, 0.0419, 0.0063], ["O", 0.9913, 0.9461, 0.4943], ["Si", 0.7752, 0.541, 0.8361], ["O", 0.8469, 0.8752, 0.1619], ["O", 0.8602, 0.627, 0.5082], ["Ta", 0.5174, 0.6355, 0.9489], ["O", 0.5615, 0.6135, 0.1045], ["O", 0.8415, 0.4654, 0.9301], ["O", 0.2629, 0.1131, 0.7029], ["O", 0.2056, 0.5873, 0.1533], ["Si", 0.3653, 0.0287, 0.6588], ["O", 0.3047, 0.9043, 0.6386], ["O", 0.3405, 0.1871, 0.3453], ["O", 0.2972, 0.8968, 0.4107], ["O", 0.0379, 0.1081, 0.6405], ["Ta", 0.8451, 0.8229, 0.7991], ["O", 0.4459, 0.5745, 0.5428], ["O", 0.4648, 0.7942, 0.5224], ["O", 0.8406, 0.6577, 0.8075], ["Si", 0.0339, 0.0776, 0.5047], ["O", 0.7637, 0.4677, 0.7187], ["O", 0.3902, 0.5367, 0.9517], ["Si", 0.3309, 0.8287, 0.5249], ["O", 0.569, 0.8294, 0.7264], ["O", 0.9163, 0.4097, 0.1392], ["Ta", 0.4809, 0.4697, 0.4417], ["O", 0.2488, 0.3626, 0.8628], ["O", 0.8056, 0.8295, 0.6321], ["O", 0.3341, 0.0089, 0.2016], ["O", 0.7019, 0.4585, 0.1915], ["O", 0.7371, 0.0913, 0.3824], ["O", 0.4615, 0.0166, 0.7567], ["Si", 0.0919, 0.6437, 0.1004], ["O", 0.1183, 0.9644, 0.7948], ["O", 0.1751, 0.1162, 0.0406], ["O", 0.0977, 0.1836, 0.8385], ["O", 0.6491, 0.568, 0.8874], ["O", 0.1063, 0.5231, 0.3474], ["Ta", 0.2236, 0.4581, 0.2457], ["Ta", 0.9271, 0.8004, 0.5331], ["Ta", 0.9776, 0.6136, 0.3606], ["Ta", 0.2349, 0.2634, 0.4539], ["O", 0.0387, 0.5295, 0.6215], ["O", 0.1802, 0.723, 0.7933], ["Si", 0.0109, 0.3952, 0.6102], ["O", 0.7161, 0.8479, 0.886], ["O", 0.6638, 0.6305, 0.6069], ["Si", 0.6608, 0.0027, 0.3072], ["O", 0.8624, 0.1982, 0.8528], ["Si", 0.8206, 0.4083, 0.2409], ["O", 0.4528, 0.3979, 0.7306], ["O", 0.4038, 0.0696, 0.531], ["O", 0.8611, 0.496, 0.34], ["Si", 0.9837, 0.2639, 0.8421], ["O", 0.1185, 0.3274, 0.5556], ["O", 0.0357, 0.5534, 0.0098], ["Ta", 0.5292, 0.7024, 0.6418], ["O", 0.3696, 0.3514, 0.4916], ["O", 0.8141, 0.2832, 0.295], ["O", 0.564, 0.5652, 0.3294], ["O", 0.1668, 0.3234, 0.3298], ["O", 0.8999, 0.0889, 0.2233], ["O", 0.6728, 0.0586, 0.8634], ["Ta", 0.3729, 0.0369, 0.3658], ["O", 0.5276, 0.0166, 0.3345], ["O", 0.3664, 0.1992, 0.9953], ["O", 0.9468, 0.1576, 0.435], ["Ta", 0.7646, 0.5011, 0.5611], ["Ta", 0.1335, 0.8354, 0.8936], ["Si", 0.6383, 0.5797, 0.2136], ["O", 0.9862, 0.3492, 0.7381], ["O", 0.2607, 0.9203, 0.9625], ["O", 0.6901, 0.0278, 0.1725], ["O", 0.0101, 0.7677, 0.6691], ["O", 0.0588, 0.7014, 0.4754], ["O", 0.737, 0.68, 0.2249], ["Ta", 0.3281, 0.0395, 0.0458]]}, "run_times": ["r²SCAN and HSE06 on the channel's crystal in our DFT code (8 atoms): 8 s on 16 vCPUs (Intel Xeon).", "melt, quench and vibrations of the glass with PET-MAD, 6 runs (104 atoms): 1,718 to 2,191 s each on 4 vCPUs (AMD EPYC).", "r²SCAN relaxation of the glass in our DFT code, 6 runs (104 atoms): 182 to 539 s each on 16 vCPUs (AMD EPYC, Intel Xeon).", "levels of the glass in our DFT code, once with HSE06 and twice with dielectric-dependent PBE0, 6 runs (104 atoms): 229 to 577 s each on 16 vCPUs (AMD EPYC, Intel Xeon).", "melt and quench of the insulator on the channel with PET-MAD, 10 runs (284 atoms): 776 to 1,643 s each on 16 vCPUs (AMD EPYC).", "r²SCAN relaxation of the stack in our DFT code, 10 runs (380 atoms): 164 to 353 s each on 16 vCPUs (AMD EPYC, Intel Xeon)."]}